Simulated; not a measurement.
{"formula": "La5AgTe8", "space_group": "I-4", "property": "Bader charges", "method": {"name": "r²SCAN+rVV10, with Bader's analysis of the density", "program": "our DFT code", "known_error": "In our tests on over 100 crystals, our DFT code's and VASP's mean charges of an element differed by 0.01 e in the median, and by about 0.3 e at most, in perchlorates, where our DFT code's match a calculation with all the electrons."}, "notes": ["A Bader charge is not an oxidation state: in a salt it's usually smaller, and in an alloy it also counts how the atoms share the space.", "Our own script averages the atoms' charges, and gives any maximum of the density on a bond between two like atoms of a non-metal or metalloid to those atoms.", "The values leave out spin–orbit coupling.", "The remaining notes are on the crystal's structure and ground state.", "r²SCAN+rVV10 puts Cu's and Ag's filled d levels too high, so such a compound's gap is typically 0.6 to 1.1 eV too narrow, and can close.", "With spin–orbit coupling a gap in r²SCAN+rVV10 is usually too narrow, so it needn't be nearer the real one than the gap without."], "values": {"mean_charges_e": {"Ag": 0.32, "La": 1.7, "Te": -1.1}, "mean_basin_volumes_Å3": {"Ag": 22.4, "La": 22.9, "Te": 38.6}}, "structure": {"cell": {"a": 9.544, "c": 9.797}, "sites": [["Ag", "2a", 0, 0, 0], ["La", "2c", 0, 0.5, 0.25], ["La", "8g", 0.1267, 0.2518, 0.6318], ["Te", "8g", 0.0682, 0.313, 0.9571], ["Te", "8g", 0.0784, 0.1796, 0.3136]], "relaxed_in": "r²SCAN+rVV10", "starting_structure": "a calculated one from the Alexandria database"}, "ground_state": {"method": "r²SCAN+rVV10", "program": "our DFT code", "energy_above_hull_meV_per_atom": 35, "magnetic_order": "none"}, "run_times": {"this_property": ["Our DFT code, r²SCAN+rVV10 single point with Bader charges (14 atoms, 96 k-points): 66 s on 4 vCPUs (AMD EPYC)."]}}